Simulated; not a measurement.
{"formula": "LaAu(CO3)2", "space_group": "C2/c", "property": "infrared spectrum", "method": {"name": "r²SCAN, from the harmonic vibrations at Γ and the Born charges", "program": "dft", "known_error": "In our tests of r²SCAN on 200 measured infrared and Raman lines of 41 crystals, half of the frequencies were within 1.6% and nine in ten within 7%, soft ones worst, but no intensity was compared with a measurement."}, "notes": ["By symmetry, the optical modes are 14Ag + 16Bg, seen in Raman spectra alone; and 13Au + 14Bu, seen in infrared spectra alone.", "Only a few kinds of bond are examined in naming a mode's motion, so it may also stretch others.", "The lines are at their harmonic, transverse frequencies. Stability away from Γ wasn't calculated. Intensities are areas, averaged over directions and for a mole of the formula as it's written. A relative one has the largest as 100, and is null where symmetry forbids the line. Brackets give the direction of the field that is absorbed. Only the main shares of the kinetic energy are given.", "The values leave out spin–orbit coupling.", "The remaining notes are on the crystal's structure and ground state.", "In our tests on compounds of Rh, Ir, Pd, Pt or Au with oxygen or a halogen, the gap in r²SCAN was typically 30 to 50% narrower than HSE06's, which may itself be too wide.", "With spin–orbit coupling a gap in r²SCAN is usually too narrow, so it needn't be nearer the real one than the gap without."], "values": {"infrared_active_lines": 27, "strongest_line_cm-1": 1327, "its_intensity_km_per_mol": 3477, "total_intensity_km_per_mol": 8893, "highest_polar_longitudinal_frequency_cm-1": 1635, "lines": [{"frequency_cm-1": 45, "symmetry": "Ag", "relative_intensity": null, "raman_active": true, "kinetic_energy": "Au 64%, La 21%"}, {"frequency_cm-1": 48, "symmetry": "Bg", "relative_intensity": null, "raman_active": true, "kinetic_energy": "Au 71%, La 17%"}, {"frequency_cm-1": 51, "symmetry": "Bu (⊥ b)", "relative_intensity": 0, "raman_active": false, "kinetic_energy": "La 38%, Au 37%, O 23%"}, {"frequency_cm-1": 52, "symmetry": "Au (∥ b)", "relative_intensity": 0, "raman_active": false, "kinetic_energy": "Au 39%, La 36%, O 23%"}, {"frequency_cm-1": 73, "symmetry": "Ag", "relative_intensity": null, "raman_active": true, "kinetic_energy": "La 53%, Au 27%, O 17%"}, {"frequency_cm-1": 76, "symmetry": "Bg", "relative_intensity": null, "raman_active": true, "kinetic_energy": "La 60%, Au 26%"}, {"frequency_cm-1": 88, "symmetry": "Bg", "relative_intensity": null, "raman_active": true, "kinetic_energy": "Au 59%, O 26%"}, {"frequency_cm-1": 107, "symmetry": "Bg", "relative_intensity": null, "raman_active": true, "kinetic_energy": "O 81%", "motion": "turns CO₃ groups"}, {"frequency_cm-1": 112, "symmetry": "Bu (⊥ b)", "relative_intensity": 0, "raman_active": false, "kinetic_energy": "O 89%", "motion": "turns CO₃ groups"}, {"frequency_cm-1": 121, "symmetry": "Bu (⊥ b)", "relative_intensity": 2, "raman_active": false, "kinetic_energy": "O 52%, La 29%"}, {"frequency_cm-1": 125, "symmetry": "Ag", "relative_intensity": null, "raman_active": true, "kinetic_energy": "O 81%, C 17%", "motion": "shifts CO₃ groups"}, {"frequency_cm-1": 125, "symmetry": "Au (∥ b)", "relative_intensity": 1, "raman_active": false, "kinetic_energy": "O 76%", "motion": "shifts CO₃ groups"}, {"frequency_cm-1": 132, "symmetry": "Bg", "relative_intensity": null, "raman_active": true, "kinetic_energy": "O 54%, La 38%"}, {"frequency_cm-1": 142, "symmetry": "Bu (⊥ b)", "relative_intensity": 1, "raman_active": false, "kinetic_energy": "O 47%, La 26%, Au 24%"}, {"frequency_cm-1": 146, "symmetry": "Bg", "relative_intensity": null, "raman_active": true, "kinetic_energy": "O 84%", "motion": "turns CO₃ groups"}, {"frequency_cm-1": 151, "symmetry": "Au (∥ b)", "relative_intensity": 0, "raman_active": false, "kinetic_energy": "O 90%", "motion": "turns CO₃ groups"}, {"frequency_cm-1": 154, "symmetry": "Ag", "relative_intensity": null, "raman_active": true, "kinetic_energy": "O 91%", "motion": "turns CO₃ groups"}, {"frequency_cm-1": 167, "symmetry": "Ag", "relative_intensity": null, "raman_active": true, "kinetic_energy": "O 92%", "motion": "turns CO₃ groups"}, {"frequency_cm-1": 168, "symmetry": "Bg", "relative_intensity": null, "raman_active": true, "kinetic_energy": "O 49%, La 46%"}, {"frequency_cm-1": 172, "symmetry": "Bu (⊥ b)", "relative_intensity": 3, "raman_active": false, "kinetic_energy": "O 74%, La 18%", "motion": "turns CO₃ groups"}, {"frequency_cm-1": 174, "symmetry": "Au (∥ b)", "relative_intensity": 3, "raman_active": false, "kinetic_energy": "O 82%", "motion": "turns CO₃ groups"}, {"frequency_cm-1": 182, "symmetry": "Bu (⊥ b)", "relative_intensity": 3, "raman_active": false, "kinetic_energy": "O 72%, Au 16%"}, {"frequency_cm-1": 200, "symmetry": "Au (∥ b)", "relative_intensity": 0, "raman_active": false, "kinetic_energy": "O 90%", "motion": "turns CO₃ groups"}, {"frequency_cm-1": 201, "symmetry": "Bg", "relative_intensity": null, "raman_active": true, "kinetic_energy": "O 84%", "motion": "turns CO₃ groups"}, {"frequency_cm-1": 209, "symmetry": "Ag", "relative_intensity": null, "raman_active": true, "kinetic_energy": "O 92%", "motion": "turns CO₃ groups"}, {"frequency_cm-1": 246, "symmetry": "Ag", "relative_intensity": null, "raman_active": true, "kinetic_energy": "O 69%, La 16%", "motion": "shifts CO₃ groups"}, {"frequency_cm-1": 248, "symmetry": "Au (∥ b)", "relative_intensity": 9, "raman_active": false, "kinetic_energy": "O 72%", "motion": "shifts CO₃ groups"}, {"frequency_cm-1": 249, "symmetry": "Bg", "relative_intensity": null, "raman_active": true, "kinetic_energy": "O 69%, La 16%", "motion": "shifts CO₃ groups"}, {"frequency_cm-1": 251, "symmetry": "Bu (⊥ b)", "relative_intensity": 10, "raman_active": false, "kinetic_energy": "O 69%, La 17%", "motion": "shifts CO₃ groups"}, {"frequency_cm-1": 377, "symmetry": "Ag", "relative_intensity": null, "raman_active": true, "kinetic_energy": "O 87%"}, {"frequency_cm-1": 379, "symmetry": "Au (∥ b)", "relative_intensity": 0, "raman_active": false, "kinetic_energy": "O 87%"}, {"frequency_cm-1": 385, "symmetry": "Bu (⊥ b)", "relative_intensity": 9, "raman_active": false, "kinetic_energy": "O 75%"}, {"frequency_cm-1": 390, "symmetry": "Bg", "relative_intensity": null, "raman_active": true, "kinetic_energy": "O 74%"}, {"frequency_cm-1": 672, "symmetry": "Au (∥ b)", "relative_intensity": 0, "raman_active": false, "kinetic_energy": "O 92%", "motion": "bends CO₃ groups"}, {"frequency_cm-1": 674, "symmetry": "Bu (⊥ b)", "relative_intensity": 0, "raman_active": false, "kinetic_energy": "O 92%", "motion": "bends CO₃ groups"}, {"frequency_cm-1": 680, "symmetry": "Ag", "relative_intensity": null, "raman_active": true, "kinetic_energy": "O 91%", "motion": "bends CO₃ groups"}, {"frequency_cm-1": 680, "symmetry": "Bg", "relative_intensity": null, "raman_active": true, "kinetic_energy": "O 92%", "motion": "bends CO₃ groups"}, {"frequency_cm-1": 780, "symmetry": "Au (∥ b)", "relative_intensity": 3, "raman_active": false, "kinetic_energy": "C 68%, O 32%", "motion": "bends CO₃ groups"}, {"frequency_cm-1": 780, "symmetry": "Ag", "relative_intensity": null, "raman_active": true, "kinetic_energy": "C 53%, O 47%", "motion": "bends CO₃ groups"}, {"frequency_cm-1": 781, "symmetry": "Bu (⊥ b)", "relative_intensity": 2, "raman_active": false, "kinetic_energy": "C 67%, O 33%", "motion": "bends CO₃ groups"}, {"frequency_cm-1": 781, "symmetry": "Bg", "relative_intensity": null, "raman_active": true, "kinetic_energy": "C 63%, O 37%", "motion": "bends CO₃ groups"}, {"frequency_cm-1": 796, "symmetry": "Ag", "relative_intensity": null, "raman_active": true, "kinetic_energy": "O 64%, C 36%", "motion": "bends CO₃ groups"}, {"frequency_cm-1": 799, "symmetry": "Bu (⊥ b)", "relative_intensity": 2, "raman_active": false, "kinetic_energy": "O 79%, C 20%", "motion": "bends CO₃ groups"}, {"frequency_cm-1": 802, "symmetry": "Bg", "relative_intensity": null, "raman_active": true, "kinetic_energy": "O 74%, C 25%", "motion": "bends CO₃ groups"}, {"frequency_cm-1": 804, "symmetry": "Au (∥ b)", "relative_intensity": 0, "raman_active": false, "kinetic_energy": "O 79%, C 21%", "motion": "bends CO₃ groups"}, {"frequency_cm-1": 1111, "symmetry": "Au (∥ b)", "relative_intensity": 0, "raman_active": false, "kinetic_energy": "O 98%", "motion": "stretches C–O symmetrically"}, {"frequency_cm-1": 1112, "symmetry": "Bu (⊥ b)", "relative_intensity": 0, "raman_active": false, "kinetic_energy": "O 97%", "motion": "stretches C–O symmetrically"}, {"frequency_cm-1": 1114, "symmetry": "Bg", "relative_intensity": null, "raman_active": true, "kinetic_energy": "O 97%", "motion": "stretches C–O symmetrically"}, {"frequency_cm-1": 1116, "symmetry": "Ag", "relative_intensity": null, "raman_active": true, "kinetic_energy": "O 97%", "motion": "stretches C–O symmetrically"}, {"frequency_cm-1": 1327, "symmetry": "Bu (⊥ b)", "relative_intensity": 100, "raman_active": false, "kinetic_energy": "C 72%, O 28%", "motion": "stretches C–O antisymmetrically"}, {"frequency_cm-1": 1369, "symmetry": "Bg", "relative_intensity": null, "raman_active": true, "kinetic_energy": "C 71%, O 29%", "motion": "stretches C–O antisymmetrically"}, {"frequency_cm-1": 1375, "symmetry": "Au (∥ b)", "relative_intensity": 0, "raman_active": false, "kinetic_energy": "C 71%, O 29%", "motion": "stretches C–O antisymmetrically"}, {"frequency_cm-1": 1381, "symmetry": "Ag", "relative_intensity": null, "raman_active": true, "kinetic_energy": "C 69%, O 31%", "motion": "stretches C–O antisymmetrically"}, {"frequency_cm-1": 1537, "symmetry": "Bu (⊥ b)", "relative_intensity": 57, "raman_active": false, "kinetic_energy": "C 73%, O 27%", "motion": "stretches C–O antisymmetrically"}, {"frequency_cm-1": 1547, "symmetry": "Ag", "relative_intensity": null, "raman_active": true, "kinetic_energy": "C 72%, O 28%", "motion": "stretches C–O antisymmetrically"}, {"frequency_cm-1": 1559, "symmetry": "Bg", "relative_intensity": null, "raman_active": true, "kinetic_energy": "C 72%, O 27%", "motion": "stretches C–O antisymmetrically"}, {"frequency_cm-1": 1573, "symmetry": "Au (∥ b)", "relative_intensity": 47, "raman_active": false, "kinetic_energy": "C 72%, O 28%", "motion": "stretches C–O antisymmetrically"}]}, "structure": {"cell": {"a": 9.75, "b": 9.218, "c": 7.805, "beta": 124.48}, "sites": [["La", "4e", 0, 0.0831, 0.25], ["Au", "4e", 0, 0.5907, 0.25], ["C", "8f", 0.24, 0.3646, 0.205], ["O", "8f", 0.1239, 0.0923, 0.6278], ["O", "8f", 0.1446, 0.2748, 0.2062], ["O", "8f", 0.2141, 0.4241, 0.0366]], "relaxed_in": "r²SCAN", "starting_structure": "a calculated one from the Alexandria database"}, "ground_state": {"method": "r²SCAN", "program": "dft", "energy_above_hull_meV_per_atom": 64, "magnetic_order": "none"}, "notes_on_the_results": {"notes": ["The Born charges, as means over directions and each element's atoms, are 4.57 for La, 0.84 for Au, 2.50 for C and −1.74 for O. A line's dipole needn't follow from the mean Born charges, since their principal values run from 0.26 to 1.96 for Au, from 0.75 to 3.40 for C and from −3.56 to −0.46 for O."]}, "run_times": {"this_property": ["r²SCAN DFPT Γ-point phonons, permittivity and Born charges with their ground state (20 atoms, 32 k-points, further k-points of its own for the field's response): 36 s on 16 vCPUs (AMD EPYC)."]}}